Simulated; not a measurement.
{"formula": "Gd2Co2Br", "space_group": "P-6m2", "property": "plasma frequency and Fermi velocity", "method": {"name": "r²SCAN", "program": "The DFT code and BoltzTraP2 26.3.1", "known_error": "In our tests on 28 metals, its plasma frequencies missed the measured ones by 13% in the median and were mostly too high, most of all in the magnets Fe and FeSn, at 1.7 and 2.6 times the measured."}, "notes": ["BoltzTraP2 interpolated the bands from 6749 irreducible k-points. The sums over the Fermi surface are at 300 K, without spin–orbit coupling. The plasma frequency is Drude's, unscreened. All electrons are taken to have one mean free path λ, which isn't calculated. Correlations that make electrons heavier are left out.", "These are the figures of the magnetic order that is given, and can change much with that order.", "The remaining notes are on the crystal's structure and ground state.", "r²SCAN can give a metal moments that are too large, or that the real one lacks, and can choose the wrong order."], "values": {"plasma_frequency_eV": 2.45, "rms_fermi_velocity_1e5_m_per_s": 2.05, "resistivity_times_mean_free_path_1e-16_ohm_m2": 21.3, "lowest_plasma_frequency_eV": 1.28, "highest_plasma_frequency_eV": 2.86, "resistivity_times_mean_free_path_along_best_axis_1e-16_ohm_m2": 16.6, "resistivity_times_mean_free_path_along_worst_axis_1e-16_ohm_m2": 48.7, "spin_polarisation_of_current_percent": -24}, "structure": {"cell": {"a": 3.953, "c": 8.266}, "sites": [["Gd", "2g", 0, 0, 0.2195], ["Co", "1c", "1/3", "2/3", 0], ["Co", "1e", "2/3", "1/3", 0], ["Br", "1d", "1/3", "2/3", 0.5]], "relaxed_in": "r²SCAN", "starting_structure": "a calculated one, made by putting other elements into a structure from the Materials Project or the Crystallography Open Database and relaxing it with the learned potential PET-OMat"}, "ground_state": {"method": "r²SCAN", "program": "dft", "energy_above_hull_meV_per_atom": 0, "magnetic_order": "ferrimagnetic"}, "notes_on_the_results": {"notes": ["The plasma frequency is 2.86 eV in the ab plane and 1.28 along c, with a root mean square of 2.45.", "The resistivity times λ is 16.6 × 10⁻¹⁶ Ω m² in the ab plane and 48.7 along c, with a harmonic mean of 21.3.", "The mean plasma frequency is 1.52 eV for the majority spin and 1.93 eV for the minority spin, which add in squares. In these sums the two spins have 0.93 and 0.30 states per eV and atom, with root-mean-square velocities of 1.46 and 3.23 × 10⁵ m/s. With one relaxation time, the current's spin polarisation is 24%, in favour of the minority spin."]}, "run_times": {"this_property": ["r²SCAN single point with band energies (5 atoms, 1,176 k-points, bands at 76 k-points, spin-polarised): 28 s on 4 vCPUs (AMD EPYC).", "r²SCAN single point with band energies, 24 runs (5 atoms, 1,176 k-points, spin-polarised): from 12 s (bands at 336 k-points) to 19 s (bands at 613 k-points) on 16 vCPUs (AMD EPYC), summing to 6.2 min.", "BoltzTraP2, band interpolation and Boltzmann transport, 5 runs (5 atoms, 7 bands): from 5 s (76 irreducible k-points) to 65 s (2,400 irreducible k-points) on 4 vCPUs (AMD EPYC), summing to 96 s.", "BoltzTraP2, band interpolation and Boltzmann transport (5 atoms, 7 bands, 6,749 irreducible k-points): 4.7 min on 32 vCPUs (AMD EPYC).", "Together these used 4.3 vCPU-hours."]}}